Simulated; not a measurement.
{"title": "P in place of Ge, by its depth in Ge(001)-2×1, strained by −3.0% in its plane", "sort": "surface segregation", "process": "epitaxy on Ge from the vapour, or its doping, pretreatment or contamination", "equation": "P (deep) + Ge (shallow) → P (shallow) + Ge (deep)", "surface": "Ge(001)-2×1, strained by −3.0% in its plane: rows of dimers, four to a cell. It is clean.", "series": [{"series": "surface segregation, as the strain changes (dopant: P; crystal: Ge; face: (001)-2×1; cover: none; in a cell of four dimers)", "what_changes": "the strain", "here": "strained by −3.0% in its plane"}, {"series": "surface segregation, as the crystal changes (dopant: P; face: (001)-2×1; cover: none; strain: strained by −3.0% in its plane)", "what_changes": "the crystal", "here": "Ge, in a cell of four dimers"}, {"series": "surface segregation, as the dopant changes (crystal: Ge; face: (001)-2×1; cover: none; strain: strained by −3.0% in its plane; in a cell of four dimers)", "what_changes": "the dopant", "here": "P"}], "method": {"slab": "The slab has 14 atomic layers, and was built, before its strain, at the bulk's r²SCAN+rVV10 lattice constants. Its lowest two layers are held, as is the underside's ending of H. The top's reconstruction and cover were chosen, and weren't tested against others. The dopant was relaxed from the lattice's sites. No other form, such as an interstitial, was searched for. For this record DFT relaxed all but the 32 held atoms of the slab's 128 (Ge₁₁₁PH₁₆), in a periodic cell of 10.97 by 10.97 Å at 90° (1.20 nm²) that is 32.5 Å high.", "dft": "Plane-wave PAW DFT in our DFT code, with a cutoff of 510 eV (around which the plane waves fade out), a 2×2 mesh of k-points shifted from Γ by 0.5 and 0.5 of a step, Gaussian smearing of 0.02 eV and a dipole correction. Structures were converged on r²SCAN+rVV10's own forces, to 0.03 eV/Å unless a doubt says otherwise, by our optimiser, in which a learned potential only chooses the next point. Each energy is then a single point with a search for lower electronic states, magnetic ones included. The values in HSE06-D3(BJ), rev-vdW-DF2 and RPBE are such single points on r²SCAN+rVV10's structures, and not those methods' own minima or saddles. RPBE has no dispersion term, so can put a state that dispersion binds, as it does a large adsorbed molecule, far too high.", "search": "Each slab was relaxed by DFT from the built lattice, with no search for rebuilt forms, so a lower form may exist.", "warnings": "The optimiser's points go through the program's interface for dynamics, which can warn of a trajectory's energy whenever the search jumps to an unrelated structure. A real change of electronic state at a given structure shows against its single point, and is then listed as a doubt."}, "known_errors": ["This sort of step missed our check against measurements. Against 6 measured segregation enthalpies on Si(001) and Ge(001), r²SCAN+rVV10 was off by 0.29 eV on average (53% of their mean size), and too low in 4. On the same structures the error was 0.30 eV (53%) in HSE06-D3(BJ), 0.26 eV (47%) in rev-vdW-DF2, 0.28 eV (51%) in RPBE. Of 9 differences over 0.3 eV between those cases, r²SCAN+rVV10 had the right sign in 8, and was off by 0.39 eV (72%) on average. The references are all one laboratory's, from growth that may not have reached equilibrium, and no compound was checked.", "On our structures, mostly of non-metals, VASP's single points repeated 133 of r²SCAN+rVV10's barriers to 0.008 eV on average (1% of their mean size), and 159 reaction energies to 0.012 eV (1%). A finer k-mesh moved such values by under 0.01 eV on average (under 1%), and by 0.17 eV at most.", "Segregation energies can depend more on the k-mesh than that average, where the dopant gives a carrier. A dopant can also give its carrier to the surface's own states, and its energy then needn't have levelled off by the deep reference's layer.", "Energies are electronic ones, extrapolated to no smearing, with no zero-point, thermal or entropy terms and no spin–orbit coupling. They hold for this slab and coverage, and the slab's size wasn't varied for this case."], "values": [{"quantity": "segregation energy to the top atomic layer", "definition": "The neutral slab's energy with the P atom there, less that with it in the ninth atomic layer, so it's negative where the shallower site is favoured. There is one P atom to 120 Å² of the face, so neither state is the dilute bulk's.", "eV": {"r²SCAN+rVV10": -1.16, "HSE06-D3(BJ)": -1.02, "rev-vdW-DF2": -1.12, "RPBE": -1.23}, "agreement": "The slab's 3 methods with dispersion agree on the sign, and span 0.14 eV, or 12% of r²SCAN+rVV10's value. RPBE, without dispersion, has the same sign as r²SCAN+rVV10."}, {"quantity": "segregation energy to the second atomic layer", "definition": "As for the value before, at this site.", "eV": {"r²SCAN+rVV10": -0.7, "HSE06-D3(BJ)": -0.58, "rev-vdW-DF2": -0.85, "RPBE": -0.93}, "agreement": "The slab's 3 methods with dispersion agree on the sign, and span 0.27 eV, or 39% of r²SCAN+rVV10's value. RPBE, without dispersion, has the same sign as r²SCAN+rVV10."}, {"quantity": "segregation energy to the third atomic layer (between the dimer rows)", "definition": "As for the value before, at this site.", "eV": {"r²SCAN+rVV10": -0.18, "HSE06-D3(BJ)": -0.21, "rev-vdW-DF2": -0.12, "RPBE": -0.1}, "agreement": "The slab's 3 methods with dispersion agree on the sign, and span 0.09 eV, or 50% of r²SCAN+rVV10's value. RPBE, without dispersion, has the same sign as r²SCAN+rVV10."}, {"quantity": "segregation energy to the third atomic layer (under a dimer row)", "definition": "As for the value before, at this site.", "eV": {"r²SCAN+rVV10": -0.64, "HSE06-D3(BJ)": -0.69, "rev-vdW-DF2": -0.53, "RPBE": -0.53}, "agreement": "The slab's 3 methods with dispersion agree on the sign, and span 0.16 eV, or 25% of r²SCAN+rVV10's value. RPBE, without dispersion, has the same sign as r²SCAN+rVV10."}, {"quantity": "segregation energy to the fourth atomic layer (between the dimer rows)", "definition": "As for the value before, at this site.", "eV": {"r²SCAN+rVV10": -0.18, "HSE06-D3(BJ)": -0.2, "rev-vdW-DF2": -0.13, "RPBE": -0.12}, "agreement": "The slab's 3 methods with dispersion agree on the sign, and span 0.07 eV, or 39% of r²SCAN+rVV10's value. RPBE, without dispersion, has the same sign as r²SCAN+rVV10."}, {"quantity": "segregation energy to the fourth atomic layer (under a dimer row)", "definition": "As for the value before, at this site.", "eV": {"r²SCAN+rVV10": -0.54, "HSE06-D3(BJ)": -0.58, "rev-vdW-DF2": -0.42, "RPBE": -0.42}, "agreement": "The slab's 3 methods with dispersion agree on the sign, and span 0.16 eV, or 30% of r²SCAN+rVV10's value. RPBE, without dispersion, has the same sign as r²SCAN+rVV10."}, {"quantity": "segregation energy to the sixth atomic layer", "definition": "As for the value before, at this site.", "eV": {"r²SCAN+rVV10": -0.18, "HSE06-D3(BJ)": -0.2, "rev-vdW-DF2": -0.13, "RPBE": -0.13}, "agreement": "The slab's 3 methods with dispersion agree on the sign, and span 0.07 eV, or 39% of r²SCAN+rVV10's value. RPBE, without dispersion, has the same sign as r²SCAN+rVV10."}], "notes": ["In HSE06-D3(BJ) the total moment of 8 of the states doesn't fit the number of electrons, since levels are partly filled over the k-points. A state with a gap may lie lower in that method."], "states": {"about": "All of these are r²SCAN+rVV10's, unless a key names another method. An atom's number is its place in the cell, and a bonded neighbour is any atom within about 1.3 times the sum of the covalent radii, which at a saddle can be a mere contact. Bader's charges are left out where their basins were doubtful, and on a slab with covalent bonds between like atoms, where their signs can mislead. Löwdin's are on another scale, and are too positive by the electrons that their orbitals miss, as their mean shows. A slab's gap and edges are those of the whole thin slab at its k-points, surface states and underside included, so they aren't the material's own. Those points omit Γ, so they can overstate even the slab's gap, and serve only to compare states. The dipole is the whole cell's, and is positive where its positive end is on top.", "each": [{"state": "P in the top atomic layer", "formula": "Ge₁₁₁PH₁₆", "forms_relaxed_by_dft": 2, "bonded_neighbours_Å": {"P6": "Ge12 2.34, Ge13 2.34, Ge8 2.50"}, "loewdin_charges_e": {"P6": -0.14, "mean of all atoms": 0.03}, "gap_eV": {"r²SCAN+rVV10": 0.0, "HSE06-D3(BJ)": 0.0}, "dipole_e_Å": -0.43, "positions_Å": "P6 5.84 5.84 25.74; Ge8 7.59 7.59 26.11; Ge12 6.91 4.24 24.41; Ge13 4.24 6.91 24.41"}, {"state": "P in the second atomic layer", "formula": "Ge₁₁₁PH₁₆", "forms_relaxed_by_dft": 4, "bonded_neighbours_Å": {"P12": "Ge22 2.33, Ge20 2.36, Ge6 2.41, Ge4 2.44"}, "loewdin_charges_e": {"P12": 0.08, "mean of all atoms": 0.03}, "gap_eV": {"r²SCAN+rVV10": 0.0, "HSE06-D3(BJ)": 0.0}, "dipole_e_Å": -0.43, "positions_Å": "Ge4 8.38 3.19 25.89; Ge6 5.90 5.70 25.94; P12 6.89 4.26 24.28; Ge20 5.52 2.78 23.05; Ge22 8.22 5.48 22.79"}, {"state": "P in the third atomic layer (between the dimer rows)", "formula": "Ge₁₁₁PH₁₆", "forms_relaxed_by_dft": 2, "bonded_neighbours_Å": {"P20": "Ge27 2.39, Ge26 2.39, Ge12 2.40, Ge9 2.40"}, "loewdin_charges_e": {"P20": 0.11, "mean of all atoms": 0.03}, "gap_eV": {"r²SCAN+rVV10": 0.0, "HSE06-D3(BJ)": 0.0}, "dipole_e_Å": -0.17, "positions_Å": "Ge9 3.99 1.44 24.31; Ge12 6.98 4.05 24.32; P20 5.49 2.74 22.97; Ge26 6.84 1.36 21.56; Ge27 4.14 4.13 21.56"}, {"state": "P in the third atomic layer (under a dimer row)", "formula": "Ge₁₁₁PH₁₆", "forms_relaxed_by_dft": 2, "bonded_neighbours_Å": {"P22": "Ge30 2.33, Ge28 2.33, Ge14 2.39, Ge12 2.39"}, "loewdin_charges_e": {"P22": 0.09, "mean of all atoms": 0.03}, "gap_eV": {"r²SCAN+rVV10": 0.0, "HSE06-D3(BJ)": 0.0}, "dipole_e_Å": -0.15, "positions_Å": "Ge12 7.04 4.15 24.25; Ge14 9.43 6.82 24.25; P22 8.23 5.49 22.67; Ge28 9.60 4.13 21.36; Ge30 6.86 6.84 21.36"}, {"state": "P in the fourth atomic layer (between the dimer rows)", "formula": "Ge₁₁₁PH₁₆", "forms_relaxed_by_dft": 2, "bonded_neighbours_Å": {"P27": "Ge38 2.40, Ge35 2.40, Ge20 2.41, Ge21 2.42"}, "loewdin_charges_e": {"P27": 0.07, "mean of all atoms": 0.03}, "gap_eV": {"r²SCAN+rVV10": 0.0, "HSE06-D3(BJ)": 0.0}, "dipole_e_Å": -0.24, "positions_Å": "Ge20 5.47 2.77 23.00; Ge21 2.77 5.47 23.00; P27 4.13 4.13 21.52; Ge35 2.80 2.80 20.03; Ge38 5.45 5.45 20.02"}, {"state": "P in the fourth atomic layer (under a dimer row)", "formula": "Ge₁₁₁PH₁₆", "forms_relaxed_by_dft": 2, "bonded_neighbours_Å": {"P30": "Ge38 2.36, Ge22 2.37, Ge24 2.37, Ge40 2.37"}, "loewdin_charges_e": {"P30": 0.08, "mean of all atoms": 0.03}, "gap_eV": {"r²SCAN+rVV10": 0.0, "HSE06-D3(BJ)": 0.0}, "dipole_e_Å": -0.22, "positions_Å": "Ge22 8.22 5.52 22.74; Ge24 5.52 8.22 22.74; P30 6.85 6.85 21.34; Ge38 5.48 5.48 20.01; Ge40 8.25 8.25 20.04"}, {"state": "P in the sixth atomic layer", "formula": "Ge₁₁₁PH₁₆", "forms_relaxed_by_dft": 2, "bonded_neighbours_Å": {"P44": "Ge52 2.38, Ge38 2.39, Ge54 2.39, Ge36 2.39"}, "loewdin_charges_e": {"P44": 0.09, "mean of all atoms": 0.03}, "gap_eV": {"r²SCAN+rVV10": 0.0, "HSE06-D3(BJ)": 0.0}, "dipole_e_Å": -0.38, "positions_Å": "Ge36 8.17 2.72 20.00; Ge38 5.49 5.45 19.98; P44 6.84 4.09 18.55; Ge52 5.50 2.76 17.11; Ge54 8.22 5.47 17.17"}, {"state": "P in the ninth atomic layer", "formula": "Ge₁₁₁PH₁₆", "forms_relaxed_by_dft": 2, "bonded_neighbours_Å": {"P70": "Ge77 2.38, Ge76 2.38, Ge59 2.39, Ge62 2.40"}, "loewdin_charges_e": {"P70": 0.08, "mean of all atoms": 0.03}, "gap_eV": {"r²SCAN+rVV10": 0.0, "HSE06-D3(BJ)": 0.0}, "dipole_e_Å": -0.57, "positions_Å": "Ge59 4.13 4.13 15.64; Ge62 6.84 6.83 15.68; P70 5.49 5.49 14.22; Ge76 6.85 4.13 12.81; Ge77 4.13 6.85 12.81"}]}, "run_times": ["r²SCAN+rVV10 relaxation in our DFT code, with the learned potential PET-MAD choosing the steps, 18 runs (128 atoms): 510 to 1,557 s each on 32 vCPUs (AMD EPYC, AMD EPYC 9755).", "r²SCAN+rVV10 single point in our DFT code, with a search for lower electronic states, 18 runs (128 atoms): 246 to 1,211 s each on 32 vCPUs (AMD EPYC, AMD EPYC 9755, Intel Xeon).", "rev-vdW-DF2 single point in our DFT code, with a search for lower electronic states, 8 runs (128 atoms): 130 to 395 s each on 32 vCPUs (AMD EPYC, AMD EPYC 9755).", "RPBE single point in our DFT code, with a search for lower electronic states, 8 runs (128 atoms): 133 to 305 s each on 32 vCPUs (AMD EPYC, AMD EPYC 9755, Intel Xeon).", "HSE06-D3(BJ) single point in our DFT code, with a search for lower electronic states, 7 runs (128 atoms): 771 to 1,736 s each on 60 vCPUs (Intel Xeon).", "HSE06-D3(BJ) single point in our DFT code, with a search for lower electronic states (128 atoms): 42 s on one H100."]}